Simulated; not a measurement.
{"formula": "Sc2NiPt", "space_group": "P4/mmm", "property": "orbital make-up of the electronic states", "method": {"name": "r²SCAN, with Löwdin's projections of the states", "program": "our DFT code", "known_error": "In our tests on 61 crystals, our DFT code and VASP agreed within 0.05 eV on a centre and 1 point on a share nine times in ten, but another choice of orbitals often changes a share by 10 to 60% of itself, and typically moves a centre by 0.1 eV, or by 0.3 for an early metal's d and 0.7 for a metal's p."}, "notes": ["Our DFT code projects the states on free atoms' orbitals, made orthogonal by Löwdin's method, and our own script averages over energy, so counts and shares are approximate.", "A shell's centre is the mean energy of the middle 80% of its filled states, over all its element's atoms, and its marks are the means around their 10% and 90% points. Its count includes its share of the bonds, so a formally empty shell has one too.", "Energies are from the Fermi level, and states are counted down to −12 eV, or −17 for Sc 3d. A shell may have gaps between its marks, so its centre is a mean and needn't be a level. Weight in a distant band can pull a mark far out, and the centre too.", "Densities of states are of both spins, and are converged to about 5%, except beside narrow peaks and in dips. Those at the Fermi level are averaged over about 0.1 eV, so beside a steep edge they take in its tail.", "The rest of the states lies in shells that aren't named, such as most elements' outer s, or in no orbital, as between the atoms. Most metals' empty p shells aren't projected on, so their neighbours' counts and shares take in part of that weight.", "The d shell of Sc is wide enough to take in part of the neighbours' states, so its weight in the filled states and at the Fermi level can be too high.", "These states are calculated without spin–orbit coupling, which would split Pt 5d."], "caution": "The crystal's structure or ground state is in some doubt; see the notes after the results.", "values": {"filled_shells": {"Sc 3d": {"electrons_per_atom": 1.9, "centre_eV": -2.62, "lower_mark_eV": -4.9, "upper_mark_eV": -0.4}, "Ni 3d": {"electrons_per_atom": 8.9, "centre_eV": -1.9, "lower_mark_eV": -2.6, "upper_mark_eV": -1.1}, "Pt 5d": {"electrons_per_atom": 9.0, "centre_eV": -4.11, "lower_mark_eV": -5.0, "upper_mark_eV": -2.6}}, "states_at_the_fermi_level_per_eV_per_atom": 0.61, "mean_states_per_eV_per_atom_in_ranges_from_the_fermi_level": {"−1.5 to 0 eV": 0.55, "−0.3 to 0 eV": 0.6, "0 to 0.3 eV": 0.65, "0 to 1.5 eV": 0.93}, "shares_at_the_fermi_level_percent": {"Sc 3d": 42, "Ni 3d": 22, "Pt 5d": 9, "the rest": 28}, "states_at_the_fermi_level_per_eV_per_atom_of_its_element": {"Sc 3d": 0.51, "Ni 3d": 0.54, "Pt 5d": 0.21}}, "structure": {"cell": {"a": 4.531, "c": 3.266}, "sites": [["Sc", "2e", 0, 0.5, 0.5], ["Ni", "1a", 0, 0, 0], ["Pt", "1c", 0.5, 0.5, 0]], "relaxed_in": "r²SCAN", "starting_structure": "a calculated one from the Open Quantum Materials Database"}, "ground_state": {"method": "r²SCAN", "program": "our DFT code", "energy_above_hull_meV_per_atom": 12, "magnetic_order": "none"}, "notes_on_the_results": {"notes": ["Within 1.5 eV of the Fermi level the density of states, per eV and atom and averaged over about 0.1 eV, is highest (1.36) at +1.40 eV. Within 1.5 eV of the Fermi level it is lowest (0.35) at −0.95 eV.", "The remaining notes are on the crystal's structure and ground state.", "Another structure of this formula, one from the Materials Project in space group Fm-3m, lies 11 meV per atom below the crystal."]}, "run_times": {"this_property": ["Our DFT code, r²SCAN single point with density of states (4 atoms, 704 k-points, 4,500-point k-mesh for the density of states): 24 s on 4 vCPUs (AMD EPYC)."]}}